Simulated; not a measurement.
{"formula": "MgPdF6", "space_group": "P-31c", "property": "electric field gradients and quadrupole couplings", "method": {"name": "r²SCAN", "program": "dft", "known_error": "In our tests on 74 crystals, 83 quadrupole couplings of various elements lay typically 10% from the measured ones, and within 25% four times in five, though small ones can be far off."}, "notes": ["The gradients are for atoms at rest. Vzz is the tensor's principal value of largest size. A coupling is the size of eQVzz/h, for the isotope's tabulated quadrupole moment Q (Stone, IAEA, INDC(NDS)-0833, 2021).", "The remaining notes are on the crystal's structure and ground state.", "In our tests on compounds of Rh, Ir, Pd, Pt or Au with oxygen or a halogen, the gap in r²SCAN was typically 30 to 50% narrower than HSE06's, which may itself be too wide."], "caution": "The crystal's structure or ground state is in some doubt; see the notes after the results.", "values": {"sites": {"Mg": {"Vzz_1e21_V_per_m2": -0.43, "asymmetry": 0.0, "Vzz_axis": "along c", "isotope": "25Mg", "quadrupole_coupling_size_MHz": 2.06, "highest_NQR_line_MHz": 0.618}, "Pd": {"Vzz_1e21_V_per_m2": null}, "F": {"Vzz_1e21_V_per_m2": 22.5, "asymmetry": 0.14}}}, "structure": {"cell": {"a": 4.864, "c": 9.17}, "sites": [["Mg", "2c", "1/3", "2/3", 0.25], ["Pd", "2b", 0, 0, 0], ["F", "12i", 0.0121, 0.3259, 0.1217]], "relaxed_in": "r²SCAN", "starting_structure": "a calculated one from the Alexandria database"}, "ground_state": {"method": "r²SCAN", "program": "dft", "energy_above_hull_meV_per_atom": 8, "magnetic_order": "none"}, "notes_on_the_results": {"notes": ["In 10²¹ V/m², Vzz comes out as +0.6 (asymmetry 0.00) at Pd. That isn't given as a value, since it's what is left of large parts that cancel, on which our codes have disagreed.", "The remaining notes are on the crystal's structure and ground state.", "The crystal lies 8 meV per atom above another structure of this formula, a measured one (COD 1537398) in space group R-3."]}, "run_times": {"this_property": ["r²SCAN single point with electric field gradients (16 atoms, 256 k-points): 9 s on 4 vCPUs (AMD EPYC)."]}}